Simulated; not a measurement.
{"fragment": "SiH3SiH2SiH2", "formula": "Si3H7", "face": "PtSi(011)", "about": "Part of a network of reactions for the thermal atomic layer deposition of PtSi on itself. The slab was cut from the crystal at rev-vdW-DF2's lattice (a = 5.657, b = 3.626, c = 5.967 Å), and is 8.2 Å thick, with its lowest 50% of atoms held and Si outermost. In rev-vdW-DF2 it had the lowest surface energy of 37 endings of 9 low-index faces that aren't polar, each in its smallest cell, at chemical potentials midway between those of the film's equilibria with its two neighbouring solids. In rev-vdW-DF2's tests of this slab with Cl, CO and an adatom, a finer k-mesh than the energies' moved an energy of adsorption by up to 0.02 eV (1.4%), and more held layers by 0.11 eV (9.7%), where the percentages are of those energies' mean size.", "method": "Plane-wave PAW DFT. rev-vdW-DF2 made the structures and vibrations, from starts that learned potentials proposed, and r²SCAN+rVV10, optB88-vdW and RPBE are single points on those structures. optB88-vdW is close kin to rev-vdW-DF2, so their agreement shows little, and RPBE has no dispersion, so it binds large fragments too weakly. A star marks what is adsorbed. Each fragment is alone in its cell on a clean face, where a film that grows is crowded and rough. Energies are electronic, with no zero-point energy unless they say so. The slab is Pt48Si48, with its lowest 48 atoms held, in a cell of 1.58 nm² by 25 Å, with a dipole correction. Its k-mesh is 2×2 shifted for structures and 2×2 shifted for energies, which are extrapolated from a Gaussian smearing of 0.2 eV. Each energy had a search for lower electronic states. rev-vdW-DF2's also tested for a magnet, and the other methods have spin only where it found one. Free molecules and solids were relaxed in rev-vdW-DF2 too, in cells and meshes of their own, and each method has one cutoff for them and the slab. Atoms count as bonded within 1.22 times the sum of their covalent radii plus 0.1 Å, and hollows of different stacking aren't told apart. Wavenumbers are with the slab held still, so by the reduced mass the stretch of a bond to one of its atoms is too low, by up to about half where that atom is much the lighter.", "search": "The learned potential PET-MAD relaxed 48 starts, which were made by docking it at random sites. It then tried 32 changes to the lowest. Another learned potential relaxed 96 more starts. DFT relaxed 5 of the proposed structures.", "known_errors": ["Against 9 binding energies of H, O and small molecules on Ru, Rh and Ir, derived from measurements, the mean absolute error was 0.33 eV (29% of the mean size) in rev-vdW-DF2, 0.49 (43%) in r²SCAN+rVV10, 0.33 (29%) in optB88-vdW and 0.29 (25%) in RPBE. In rev-vdW-DF2, all of them were too strong. RPBE's error is mostly that of NH₃ and two alkanes, which it binds too weakly or not at all. In rev-vdW-DF2, 7 differences between them of over 0.2 eV (0.61 on average) were 25% off, and 100% had the right sign. So rev-vdW-DF2 missed our pass mark (0.2 eV and 25%, with differences under 50% off and 85% right in sign). Trends between faces are barely tested. No measured case had a halogen, a precursor or a large ligand, or was on Mo or a compound.", "A random 75 early fragments were searched again, about three times as hard and from another seed. In rev-vdW-DF2 that found a state over 0.1 eV lower (3% of a mean formation energy) in 6 of them, by at most 0.8 eV. The larger ones among them had had about 50 to 65 starts on PET-MAD, where later ones have 112."], "first_starts_that_became_something_else_on_PET-MAD": {"SiH3SiHSiH2* + H*": 1, "SiH3SiH2SiH* + H*": 1}, "formation_energy_eV": {"reaction": "3 SiH4(g) → SiH3SiH2SiH2* + 2.5 H2(g)", "rev-vdW-DF2": -1.06, "r²SCAN+rVV10": -1.19, "optB88-vdW": -1.08, "RPBE": -0.27, "range": "0.92 eV, 102% of their mean size (0.13 eV without RPBE)", "signs": "agree"}, "in_rev-vdW-DF2": {"bonded": "Si to 1 Si", "bonds_to_the_slab_Å": {"Si1–Si(s)": [2.35]}, "own_bonds_Å": {"Si1–H2": 1.5, "Si1–H3": 1.5, "Si1–Si4": 2.35, "Si4–H5": 1.5, "Si4–H6": 1.5, "Si4–Si7": 2.36, "Si7–H8": 1.49, "Si7–H9": 1.5, "Si7–H10": 1.5}, "bader_charge_e": 0.14, "bader_charges_e": {"Si1": 1.38, "Si4": 1.27, "Si7": 1.97}, "work_function_eV": {"clean": 5.07, "with_it": 4.92}, "largest_move_of_a_slab_atom_Å": 0.05, "wavenumbers_cm-1": "27 40 59 67 89 117 123 268 340 373 387 442 478 496 586 617 649 699 843 874 890 902 911 2111 2114 2123 2134 2135 2145 2151", "poses_and_their_eV_above_it_on_the_structures_mesh": [["Si to 1 Si", 0.0], ["Si to 1 Si", 0.02]], "structure_Å": "Si1 0.00 0.00 2.23; H2 -1.28 0.75 2.38; H3 -0.18 -1.38 2.80; Si4 1.79 1.07 3.32; H5 1.47 1.17 4.78; H6 1.92 2.46 2.78; Si7 3.79 -0.15 3.02; H8 4.88 0.71 2.47; H9 4.23 -0.69 4.35; H10 3.57 -1.30 2.09; Si(s) 0.49 -0.26 -0.05"}, "run_times": ["a search for a fragment's poses with the learned potential PET-MAD (106 atoms): 234 s on 16 vCPUs (AMD EPYC).", "relaxations with a learned potential, and not DFT (106 atoms): 12 s on one shared H100.", "rev-vdW-DF2 relaxation of a slab, 6 runs (96 to 106 atoms): 43 to 633 s each on 16 vCPUs (AMD EPYC, Intel Xeon).", "rev-vdW-DF2 single point on a slab, with a search for lower electronic states, 3 runs (96 to 106 atoms): 25 to 341 s each on 16 vCPUs (AMD EPYC).", "r²SCAN+rVV10 single point on a slab, with a search for lower electronic states, 2 runs (96 to 106 atoms): 137 to 148 s each on 16 vCPUs (AMD EPYC).", "optB88-vdW single point on a slab, with a search for lower electronic states, 2 runs (96 to 106 atoms): 42 to 100 s each on 16 vCPUs (AMD EPYC, Intel Xeon).", "RPBE single point on a slab, with a search for lower electronic states, 2 runs (96 to 106 atoms): 25 to 41 s each on 16 vCPUs (AMD EPYC, Intel Xeon).", "rev-vdW-DF2 force constants of an adsorbate by finite differences in the DFT code, 2 runs (106 atoms): 486 to 1,483 s each on 16 vCPUs (AMD EPYC, Intel Xeon)."]}